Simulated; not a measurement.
{"material": "amorphous SiO₂/largely crystalline HfO₂ with an oxide layer of 50% B and 50% Y", "family": "dipole layers between amorphous silica and largely crystalline hafnia", "design": {"dopant": "B", "codopant": "Y", "share": 50}, "added_cations_1e14_per_cm2": {"B": 3.63, "Y": 3.63}, "method": "Learned potentials made this structure. NEP89 quenched the two films, and PET-MAD relaxed them, and then, with every mass set to 25 u, melted the middle of the stack at 5000 K, held it at 3200 K for 4.5 ps, cooled it to 1400 K in 9 ps and then to 100 K, and relaxed it. r²SCAN at 500 eV (PAW, Γ point, dipole correction) then relaxed it for up to 12 steps, towards 0.12 eV/Å. Atoms tagged 0 stayed where the potentials put them, and those tagged 2 moved as one body. The undoped stacks' and crystalline oxides' values were calculated beforehand in the DFT code, with the same PAW files. A threshold shift is the vacuum step of a blank, which is the same stack with a layer of HfO₂, less this stack's.", "check_against_measurements": "This method missed its check: for six elements, differences between mean shifts were 0.32 V off, where 0.25 was allowed and predicting no change gives 0.44. That supports a large change's direction, and not its size. The other quantities are unchecked. No measured shift was compared for B. Measured with Y alone, in other stacks: −0.14 V for 0.1 nm of its oxide, and −0.22 V for 0.7 nm (Zheng et al., IEEE Transactions on Electron Devices, 2022).", "limits": "There is no silicon channel, gate metal or fixed charge, and the layer was put at the interface by hand. The potentials have no explicit long-range electrostatics. PET-MAD's energies favour large dipoles more than r²SCAN's do, so it probably exaggerates differences between layers. The slab's free faces can set its gap. The melt's height is fixed by an assumed volume for each oxide, which the added thickness mostly repeats.", "note": "This is one small glass. Its step scatters from glass to glass by 0.6 to 1.2 V, depending on the layer, so only the mean of many is a prediction. A state's shares are as the DFT code divides it among the atoms, and another division would give other shares.", "zero_of_the_shifts": "The blank only adds HfO₂ to HfO₂, which should shift nothing, yet its vacuum step lies 0.26 ± 0.05 V from that of the stack with no layer, for an unknown cause. So the zero of these shifts is unsure by about that much, and those from the blank were mostly more negative than the measured ones. This layer's mean shift is negative from the blank and positive from the stack with no layer, so the calculation doesn't show which way it moves a threshold.", "threshold_shift_of_all_cells_V": {"mean": -0.194, "standard_error": 0.08, "cells": 128, "mean_from_the_stack_with_no_layer": 0.071}, "r2SCAN": {"vacuum_step_hafnia_less_silica_eV": -1.495, "slab_gap_eV": 3.642, "highest_filled_state_shares": {"O": 0.95, "Si": 0.02, "Hf": 0.0, "B": 0.0, "Y": 0.02}, "lowest_empty_state_shares": {"O": 0.4, "Si": 0.0, "Hf": 0.59, "B": 0.0, "Y": 0.01}, "threshold_shift_V": -0.15, "largest_force_left_eV_per_angstrom": 0.14, "dopants": {"B": {"effective_coordination_number": 2.74, "oxygen_bond_angstrom": 1.341, "share_of_its_oxygens_on_Si": 0.0, "share_of_its_oxygens_on_Hf": 0.73}, "Y": {"effective_coordination_number": 5.27, "oxygen_bond_angstrom": 2.255, "share_of_its_oxygens_on_Si": 0.29, "share_of_its_oxygens_on_Hf": 0.57}}, "Si_O_Si_bridges": 44, "oxygens_on_one_Si": 8, "O_O_bonds": 0}, "structure_from_the_learned_potentials": {"cell_angstrom": [10.5, 10.5, 29.0], "elements": "O Si Si O O Si Si O O Si O O Si O O O O O Si O O O O O O O O O Si O O Si O O O Si Si O O O Si O O O Si O O Si O O Si Si Si O Si O O O O Si O O Si Si Si O Si Si O O O O O O Hf O Hf Hf O O O O Hf Hf O Hf O O O O O O Hf Hf O O Hf Hf O O Hf O O Hf Hf O O O O Hf Hf O O Hf O O Hf O O O O O Hf O O Hf O Hf O Hf O O O O Hf O O O Hf O O O O Hf O B Y O B Y O O O Y O B O Y B O O O O O", "tags": "01110100000101101000111101010101000000001111011110100011100101011101100111221122212122111222121122112212222111121121112212121211122222121122112111111111111111111111", "positions_angstrom": [[0.079, 10.281, 7.708], [9.735, 3.438, 10.677], [7.711, 4.928, 12.436], [0.664, 3.729, 9.879], [1.404, 2.57, 7.504], [7.141, 2.998, 9.13], [5.028, 10.358, 7.072], [2.867, 2.865, 5.394], [10.083, 4.404, 7.727], [9.795, 4.608, 6.116], [2.537, 8.238, 8.476], [8.694, 2.926, 9.558], [1.362, 2.436, 5.882], [8.417, 5.799, 13.736], [6.596, 9.636, 10.744], [9.0, 10.304, 5.549], [8.782, 7.662, 11.078], [5.268, 10.115, 8.651], [1.043, 3.939, 8.304], [8.203, 4.44, 5.765], [0.567, 8.709, 10.357], [6.478, 5.813, 11.734], [1.78, 0.867, 11.663], [8.156, 8.485, 13.654], [4.459, 1.349, 6.768], [6.298, 6.85, 14.9], [0.972, 0.906, 5.492], [6.614, 7.224, 9.613], [0.024, 10.211, 6.07], [3.04, 3.926, 16.221], [4.045, 9.175, 6.539], [5.618, 0.328, 10.077], [6.815, 3.069, 7.548], [0.403, 8.743, 5.549], [2.076, 5.134, 7.909], [9.358, 0.05, 8.76], [3.682, 5.298, 8.131], [0.218, 3.483, 5.355], [10.279, 6.094, 5.666], [7.656, 1.917, 5.429], [5.986, 5.805, 10.154], [0.422, 6.762, 12.605], [9.023, 4.701, 11.443], [4.28, 0.851, 10.824], [0.621, 7.326, 6.289], [6.644, 4.451, 9.607], [7.546, 0.507, 13.199], [7.606, 8.431, 10.164], [8.513, 9.172, 9.042], [2.228, 7.192, 6.078], [7.798, 7.173, 14.507], [4.264, 2.882, 6.24], [7.805, 0.562, 6.294], [8.265, 0.832, 7.839], [0.171, 0.856, 11.57], [6.441, 1.721, 9.825], [7.057, 3.607, 12.988], [6.435, 10.212, 6.29], [4.238, 3.925, 7.497], [8.721, 10.038, 13.593], [4.31, 6.599, 7.377], [0.927, 6.437, 10.16], [3.308, 7.849, 7.087], [3.221, 1.692, 11.884], [1.137, 7.751, 9.152], [10.014, 0.655, 10.075], [7.058, 3.302, 5.977], [10.423, 7.403, 11.241], [4.363, 5.591, 9.675], [5.545, 3.432, 5.36], [0.199, 7.421, 7.874], [10.122, 2.387, 11.854], [9.974, 5.703, 17.686], [3.572, 4.802, 14.159], [4.236, 3.796, 22.119], [0.354, 3.799, 23.593], [5.908, 9.044, 19.413], [3.217, 7.348, 18.224], [5.652, 5.551, 21.636], [3.122, 5.546, 21.831], [2.796, 0.295, 23.641], [2.09, 5.598, 18.049], [6.9, 2.045, 23.219], [0.653, 5.577, 19.468], [8.373, 5.546, 21.831], [6.901, 9.044, 23.219], [6.726, 2.564, 17.725], [4.604, 0.297, 19.987], [4.516, 7.325, 19.876], [8.045, 7.294, 23.643], [5.605, 3.799, 23.591], [5.649, 2.049, 21.634], [3.119, 3.746, 18.226], [1.651, 9.044, 23.221], [1.825, 1.95, 17.953], [1.769, 7.341, 19.744], [1.65, 5.545, 23.222], [4.237, 7.296, 22.12], [6.776, 0.959, 16.012], [9.806, 3.741, 19.834], [1.65, 2.045, 23.219], [0.355, 0.299, 23.592], [4.455, 3.82, 19.928], [9.488, 3.796, 22.119], [9.487, 7.298, 22.119], [0.354, 7.3, 23.595], [0.4, 2.05, 21.636], [7.162, 8.902, 17.606], [1.703, 0.262, 19.866], [8.464, 7.315, 18.106], [5.942, 5.568, 19.476], [3.123, 9.045, 21.831], [1.761, 3.764, 19.763], [9.953, 5.377, 15.526], [8.046, 0.295, 23.642], [7.238, 5.658, 17.827], [8.342, 10.354, 16.826], [4.596, 5.501, 17.917], [2.795, 7.293, 23.644], [3.122, 2.048, 21.83], [4.302, 1.978, 18.1], [8.372, 9.046, 21.831], [3.161, 0.28, 18.458], [2.796, 3.795, 23.645], [3.478, 7.185, 15.986], [9.486, 0.297, 22.118], [7.262, 0.448, 19.462], [5.767, 2.219, 19.514], [9.081, 1.411, 18.151], [4.236, 0.297, 22.118], [5.604, 0.3, 23.592], [0.402, 5.55, 21.637], [8.373, 2.047, 21.829], [5.604, 7.299, 23.594], [0.592, 8.991, 19.444], [0.401, 9.049, 21.635], [9.731, 7.235, 19.85], [5.858, 3.117, 15.619], [6.901, 5.545, 23.221], [5.651, 9.049, 21.636], [9.678, 9.098, 17.961], [6.987, 3.851, 19.82], [8.046, 3.795, 23.644], [0.633, 2.078, 19.544], [3.999, 1.459, 13.274], [6.406, 2.205, 16.449], [8.465, 3.851, 18.065], [2.001, 9.077, 17.936], [8.584, 0.74, 19.277], [5.18, 5.227, 15.732], [9.062, 3.825, 15.951], [1.281, 4.821, 14.737], [9.634, 0.333, 20.053], [2.22, 5.306, 12.42], [2.9, 3.292, 11.709], [3.272, 7.335, 14.724], [8.788, 7.102, 15.853], [6.042, 1.87, 13.717], [2.601, 4.46, 15.063], [9.235, 10.246, 15.152], [4.467, 9.144, 18.045], [7.057, 7.369, 19.663], [3.063, 7.335, 13.495], [10.013, 10.266, 12.601]]}, "structure_after_r2SCAN": {"cell_angstrom": [10.5, 10.5, 29.0], "elements": "O Si Si O O Si Si O O Si O O Si O O O O O Si O O O O O O O O O Si O O Si O O O Si Si O O O Si O O O Si O O Si O O Si Si Si O Si O O O O Si O O Si Si Si O Si Si O O O O O O Hf O Hf Hf O O O O Hf Hf O Hf O O O O O O Hf Hf O O Hf Hf O O Hf O O Hf Hf O O O O Hf Hf O O Hf O O Hf O O O O O Hf O O Hf O Hf O Hf O O O O Hf O O O Hf O O O O Hf O B Y O B Y O O O Y O B O Y B O O O O O", "tags": "01110100000101101000111101010101000000001111011110100011100101011101100111221122212122111222121122112212222111121121112212121211122222121122112111111111111111111111", "positions_angstrom": [[0.079, 10.281, 7.708], [9.71, 3.519, 10.642], [7.656, 5.067, 12.197], [0.667, 3.807, 9.884], [1.404, 2.57, 7.504], [7.103, 3.015, 9.129], [5.028, 10.358, 7.072], [2.867, 2.865, 5.394], [10.083, 4.404, 7.727], [9.795, 4.608, 6.116], [2.537, 8.238, 8.476], [8.653, 2.992, 9.558], [1.362, 2.436, 5.882], [8.233, 6.004, 13.451], [6.606, 9.563, 10.683], [9.0, 10.304, 5.549], [8.73, 7.565, 10.919], [5.268, 10.115, 8.651], [1.043, 3.939, 8.304], [8.203, 4.44, 5.765], [0.481, 8.731, 10.328], [6.405, 5.977, 11.587], [1.782, 0.922, 11.501], [8.051, 8.71, 13.207], [4.459, 1.349, 6.768], [6.227, 7.263, 14.578], [0.972, 0.906, 5.492], [6.583, 7.224, 9.401], [0.024, 10.211, 6.07], [3.186, 4.214, 15.66], [4.045, 9.175, 6.539], [5.668, 0.29, 10.068], [6.815, 3.069, 7.548], [0.403, 8.743, 5.549], [2.076, 5.134, 7.909], [9.358, 0.05, 8.76], [3.682, 5.298, 8.131], [0.218, 3.483, 5.355], [10.279, 6.094, 5.666], [7.656, 1.917, 5.429], [5.925, 5.865, 10.037], [0.16, 6.874, 12.695], [9.051, 4.847, 11.319], [4.364, 0.758, 10.894], [0.621, 7.326, 6.289], [6.537, 4.466, 9.563], [7.506, 0.726, 12.713], [7.58, 8.385, 10.045], [8.526, 9.174, 9.001], [2.228, 7.192, 6.078], [7.726, 7.463, 14.152], [4.264, 2.882, 6.24], [7.805, 0.562, 6.294], [8.265, 0.832, 7.839], [0.18, 0.968, 11.462], [6.429, 1.72, 9.819], [7.028, 3.688, 12.576], [6.435, 10.212, 6.29], [4.238, 3.925, 7.497], [8.615, 10.243, 13.232], [4.31, 6.599, 7.377], [0.991, 6.493, 10.249], [3.308, 7.849, 7.087], [3.22, 1.705, 11.733], [1.127, 7.778, 9.155], [10.022, 0.784, 9.985], [7.058, 3.302, 5.977], [10.343, 7.44, 11.239], [4.267, 5.63, 9.693], [5.545, 3.432, 5.36], [0.199, 7.421, 7.874], [10.136, 2.484, 11.815], [10.084, 6.07, 17.133], [3.759, 4.932, 13.554], [4.387, 4.106, 21.511], [0.505, 4.108, 22.986], [5.968, 9.278, 18.819], [3.284, 7.655, 17.599], [5.803, 5.86, 21.029], [3.273, 5.855, 21.223], [2.947, 0.604, 23.034], [2.195, 5.88, 17.453], [7.051, 2.355, 22.612], [0.756, 5.887, 18.859], [8.524, 5.856, 21.224], [7.052, 9.354, 22.612], [6.96, 2.763, 17.126], [4.757, 0.585, 19.36], [4.634, 7.631, 19.262], [8.196, 7.604, 23.036], [5.756, 4.108, 22.984], [5.8, 2.358, 21.026], [3.241, 4.055, 17.664], [1.802, 9.353, 22.613], [1.978, 2.28, 17.363], [1.891, 7.67, 19.112], [1.802, 5.854, 22.614], [4.389, 7.606, 21.513], [6.626, 1.163, 15.464], [9.94, 4.085, 19.21], [1.802, 2.355, 22.612], [0.506, 0.608, 22.985], [4.61, 4.12, 19.331], [9.639, 4.106, 21.512], [9.638, 7.607, 21.512], [0.505, 7.61, 22.988], [0.551, 2.359, 21.028], [7.178, 9.163, 17.061], [1.862, 0.58, 19.249], [8.592, 7.604, 17.542], [6.082, 5.853, 18.867], [3.274, 9.354, 21.224], [1.898, 4.07, 19.19], [10.117, 5.796, 14.684], [8.197, 0.604, 23.034], [7.342, 5.947, 17.22], [8.239, 10.719, 16.442], [4.689, 5.808, 17.336], [2.947, 7.602, 23.036], [3.273, 2.357, 21.223], [4.474, 2.292, 17.497], [8.524, 9.356, 21.224], [3.283, 0.589, 17.828], [2.948, 4.105, 23.037], [3.385, 7.411, 15.322], [9.638, 0.606, 21.511], [7.475, 0.753, 18.81], [5.93, 2.517, 18.91], [9.315, 1.813, 17.628], [4.387, 0.606, 21.511], [5.755, 0.61, 22.984], [0.553, 5.86, 21.029], [8.524, 2.357, 21.222], [5.755, 7.609, 22.987], [0.698, 9.322, 18.831], [0.552, 9.359, 21.028], [9.869, 7.561, 19.287], [5.928, 3.402, 15.115], [7.052, 5.854, 22.613], [5.802, 9.359, 21.029], [9.686, 9.45, 17.448], [7.138, 4.143, 19.182], [8.198, 4.104, 23.036], [0.759, 2.4, 18.927], [3.825, 1.636, 13.206], [6.43, 2.449, 15.915], [8.646, 4.192, 17.357], [2.069, 9.402, 17.308], [8.792, 1.095, 18.705], [5.239, 5.487, 15.201], [9.341, 4.219, 15.261], [1.46, 4.945, 14.08], [9.818, 0.641, 19.476], [2.395, 5.245, 11.846], [3.041, 3.256, 11.266], [3.197, 7.496, 14.055], [8.857, 7.418, 15.352], [5.944, 2.006, 13.32], [2.757, 4.629, 14.459], [9.079, 10.49, 14.778], [4.538, 9.42, 17.426], [7.185, 7.638, 19.103], [3.002, 7.422, 12.823], [10.018, 10.34, 12.405]]}, "run_times": ["melt and quench of 2 cells with the learned potential PET-MAD, 64 runs (164 atoms): 2,114 to 5,485 s each on 4 vCPUs (AMD EPYC, Intel Xeon).", "r²SCAN relaxation, 128 runs (164 atoms): 118 to 1,173 s each on 16 vCPUs (AMD EPYC, Intel Xeon).", "HSE06 single point, 4 runs (164 atoms): 602 to 1,145 s each on 16 vCPUs (Intel Xeon)."]}